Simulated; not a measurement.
{"formula": "CuP2Se", "space_group": "Pbca", "property": "point defect", "of": {"defect": "Cl on Se's site"}, "method": {"name": "DD-RSH-CAM supercell at one k-point, with the atoms held where r²SCAN+rVV10 left them after a search in PBEsol, and corrected for its size", "program": "VASP 6.6.1, with our DFT code for the band gap and the permittivities, and pydefect 0.10.1 for the correction", "known_error": "Seventeen donors' levels were 0.19 eV from measured ones on average, but the six deeper than 0.1 eV were 0.4 off and the worst 1.7."}, "notes": ["Charges from +1 to −1 were calculated, in a supercell of 128 atoms whose images lie 12.9 Å apart. There, at one mean-value k-point, away from Γ, VASP relaxed eleven defect structures with PBEsol, and then, with r²SCAN+rVV10, the best at each charge that the defect held. A relaxation stops, often at its first step in the second functional, once it is predicted to gain under 4 meV more in the first or 8 meV in the second, and that gain is counted. One that runs out of steps may have up to 50 meV left. The size correction (after Kumagai and Oba) uses a static permittivity of 10.3 to 14.8 by axis.", "Only the nearest neighbours are listed, so longer bonds may be left out.", "The remaining notes are on the crystal's structure and ground state.", "r²SCAN+rVV10 puts Cu's and Ag's filled d levels too high, so such a compound's gap is typically 0.6 to 1.1 eV too narrow, and can close."], "caution": "Some of these results are doubtful; see the notes after them.", "structure": {"cell": {"a": 5.596, "b": 6.492, "c": 16.638}, "sites": [["Cu", "8c", 0.1613, 0.0742, 0.1205], ["P", "8c", 0.1975, 0.7161, 0.4072], ["P", "8c", 0.1959, 0.52, 0.996], ["Se", "8c", 0.0095, 0.7447, 0.6807]], "relaxed_in": "r²SCAN+rVV10", "starting_structure": "a calculated one from the Materials Cloud three-dimensional crystals database, as copied in the data set Massive Atomic Diversity"}, "values": {"host_band_gap_eV": 1.51, "stable_charges": [0, -1], "further_charges_may_be_stable": true, "transition_levels": [{"charges": "0/-1", "above_valence_band_eV": 0.68, "below_conduction_band_eV": 0.83}]}, "ground_state": {"method": "r²SCAN+rVV10", "program": "our DFT code", "energy_above_hull_meV_per_atom": 0, "magnetic_order": "none"}, "notes_on_the_results": {"notes": ["VASP then ran DD-RSH-CAM on three of the defect's structures and on the perfect cell, with the atoms held. Those are the states that were stable in r²SCAN or might become so, and the hybrid hasn't tested any other charge. The valence-band top is the perfect cell's highest level, moved by r²SCAN's step from its k-point to the true top, and the gap of 1.5 eV is DD-RSH-CAM's by our DFT code. DD-RSH-CAM's share of exact exchange falls from 100% at short range to 8% at long range, which is the inverse of the crystal's electronic permittivity, and is half way between at 0.4 Å. In our tests DD-RSH-CAM gives Cu₂O its measured gap, but makes those of CuCl, CuBr and CuI 0.5 to 0.8 eV too wide.", "A carrier is widely spread in the hybrid. In so small a cell its exchange with itself and the size correction then make its level too deep, so that isn't settled.", "A charge of +1 isn't counted, since its last carriers are probably the band's own, which only so small a cell holds near the defect.", "As the Fermi level rises through the gap, the defect's charge seems to go from +1 to 0, then −1. (+1/0) isn't settled, and came out 0.08 eV above the valence-band top and 1.43 eV below the conduction-band bottom. (0/−1) lies 0.68 eV above the valence-band top and 0.83 eV below the conduction-band bottom.", "Counting from the valence-band top, the study from r²SCAN+rVV10's energies, in HSE06's gap of 1.5 eV, has (0/−1) at 0.22 eV. That puts (0/−1) 1.24 eV below HSE06's conduction-band bottom. Not all of that study's levels are settled.", "At a charge of +1, it has 2 Cu at 2.26 to 2.41 Å, where Se had 1 P at 2.29 Å and 2 Cu at 2.40 to 2.45 Å (of which 1 P is now 2.77 Å away), and lies 0.4 Å off the site. At a charge of 0, with one unpaired electron and 53% of the atoms' spin on one P and one Cl, it has 2 Cu at 2.26 to 2.35 Å, where Se had 1 P at 2.29 Å and 2 Cu at 2.40 to 2.45 Å (of which 1 P is now 2.95 Å away), and lies 0.4 Å off the site. At a charge of −1, it has 2 Cu at 2.27 to 2.32 Å, where Se had 1 P at 2.29 Å and 2 Cu at 2.40 to 2.45 Å (of which 1 P is now 3.10 Å away), and lies 0.6 Å off the site.", "At a charge of +1 a carrier has a wide orbital, which in so small a cell gains up to 0.12 eV too much by exchange with itself, so it may be bound that much less.", "At a charge of −1 at least one starting structure didn't settle, or rearranged the whole cell, and is left out."]}, "run_times": {"this_property": ["Our DFT code, r²SCAN DFPT permittivity and Born charges with their ground state (32 atoms, 40 k-points, further k-points of its own for the field's response): 2.6 min on 16 vCPUs (AMD EPYC).", "Our DFT code, RPA@r²SCAN dielectric matrix at one q-point with its ground state (32 atoms, 2 k-points, 2,522 empty bands, 100 eV screening cutoff): 2.7 min on 16 vCPUs (AMD EPYC).", "Our DFT code, DD-RSH-CAM single point (32 atoms, 30 k-points): 6.1 min on 32 vCPUs (AMD EPYC).", "Our DFT code, DD-RSH-CAM's screened stand-in single point with band energies (32 atoms, 30 k-points, bands at 4 k-points): 1.8 h on 32 vCPUs (AMD EPYC).", "Our DFT code, r²SCAN single point (32 atoms, 18 k-points): 38 s on 4 vCPUs (Intel Xeon).", "Our DFT code, r²SCAN single point (32 atoms, 72 k-points): 14 s on 16 vCPUs (AMD EPYC).", "Our DFT code, r²SCAN single point with band energies, 3 runs (32 atoms, 40 k-points): from 19 s (bands at 23 k-points) to 37 s (bands at 79 k-points) on 16 vCPUs (AMD EPYC), summing to 80 s.", "Our DFT code, HSE06 single point with band energies (32 atoms, 30 k-points, bands at 4 k-points): 69 min on 32 vCPUs (AMD EPYC).", "Our DFT code, r²SCAN single point with band energies (32 atoms, 36 k-points, bands at 4 k-points): 17 s on 16 vCPUs (AMD EPYC).", "Our DFT code, r²SCAN DFPT Γ-point phonons, permittivity and Born charges with their ground state (32 atoms, 40 k-points, further k-points of its own for the field's response): 4.0 min on 16 vCPUs (AMD EPYC).", "pydefect, finite-size charge corrections, 12 runs: 2 to 3 s each on 4 vCPUs, summing to 33 s.", "Its runs, timed or not, include those on the perfect crystal, and the semilocal search for the defect's structures."]}}